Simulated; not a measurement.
{"material": "amorphous SiO₂/largely crystalline HfO₂ with an oxide layer of 75% Ga and 25% Sc", "family": "dipole layers between amorphous silica and largely crystalline hafnia", "design": {"dopant": "Sc", "codopant": "Ga", "share": 75}, "added_cations_1e14_per_cm2": {"Ga": 5.44, "Sc": 1.81}, "method": "Learned potentials made this structure. NEP89 quenched the two films, and PET-MAD relaxed them, and then, with every mass set to 25 u, melted the middle of the stack at 5000 K, held it at 3200 K for 4.5 ps, cooled it to 1400 K in 9 ps and then to 100 K, and relaxed it. r²SCAN at 500 eV (PAW, Γ point, dipole correction) then relaxed it for up to 12 steps, towards 0.12 eV/Å. Atoms tagged 0 stayed where the potentials put them, and those tagged 2 moved as one body. The undoped stacks' and crystalline oxides' values were calculated beforehand in the DFT code, with the same PAW files. A threshold shift is the vacuum step of a blank, which is the same stack with a layer of HfO₂, less this stack's.", "check_against_measurements": "This method missed its check: for six elements, differences between mean shifts were 0.32 V off, where 0.25 was allowed and predicting no change gives 0.44. That supports a large change's direction, and not its size. The other quantities are unchecked. No measured shift was compared for Ga. Measured with Sc alone, in other stacks: −0.05 V for a whole film of its oxide, with fixed charge taken out (Adachi et al., ECS Transactions 11(4), 157, 2007).", "limits": "There is no silicon channel, gate metal or fixed charge, and the layer was put at the interface by hand. The potentials have no explicit long-range electrostatics. PET-MAD's energies favour large dipoles more than r²SCAN's do, so it probably exaggerates differences between layers. The slab's free faces can set its gap. The melt's height is fixed by an assumed volume for each oxide, which the added thickness mostly repeats.", "note": "This is one small glass. Its step scatters from glass to glass by 0.6 to 1.2 V, depending on the layer, so only the mean of many is a prediction. A state's shares are as the DFT code divides it among the atoms, and another division would give other shares.", "zero_of_the_shifts": "The blank only adds HfO₂ to HfO₂, which should shift nothing, yet its vacuum step lies 0.26 ± 0.05 V from that of the stack with no layer, for an unknown cause. So the zero of these shifts is unsure by about that much, and those from the blank were mostly more negative than the measured ones.", "threshold_shift_of_all_cells_V": {"mean": 0.043, "standard_error": 0.068, "cells": 127, "mean_from_the_stack_with_no_layer": 0.308}, "r2SCAN": {"vacuum_step_hafnia_less_silica_eV": -0.936, "slab_gap_eV": 3.816, "highest_filled_state_shares": {"O": 0.95, "Si": 0.0, "Hf": 0.04, "Sc": 0.0, "Ga": 0.01}, "lowest_empty_state_shares": {"O": 0.54, "Si": 0.04, "Hf": 0.09, "Sc": 0.06, "Ga": 0.27}, "threshold_shift_V": -0.015, "largest_force_left_eV_per_angstrom": 0.107, "dopants": {"Ga": {"effective_coordination_number": 3.8, "oxygen_bond_angstrom": 1.863, "share_of_its_oxygens_on_Si": 0.48, "share_of_its_oxygens_on_Hf": 0.62}, "Sc": {"effective_coordination_number": 4.66, "oxygen_bond_angstrom": 2.063, "share_of_its_oxygens_on_Si": 0.33, "share_of_its_oxygens_on_Hf": 0.67}}, "Si_O_Si_bridges": 40, "oxygens_on_one_Si": 16, "O_O_bonds": 0}, "structure_from_the_learned_potentials": {"cell_angstrom": [10.5, 10.5, 29.0], "elements": "O O O O Si O O Si O O O Si O O Si O O Si O O O O O O O O O O Si O Si O Si O O Si O Si O O O O Si O Si O O Si O O Si Si Si O O Si O O O O O Si Si O Si Si O Si Si Si O O O O O O O O O O Hf Hf Hf Hf Hf O Hf O O Hf Hf O O O O O O O O Hf O O O Hf Hf O Hf O O Hf Hf O Hf O O Hf O O O O O O Hf O O Hf Hf Hf O O Hf Hf Hf O Hf O O O O O O O O O O O O O O O O O O O O Sc Sc Ga Ga Ga Ga O Ga Ga", "tags": "01000010101100001000110010110110011101110110101010101000111111100011011021212121222121112212122222112212122111122221211112211211211122221111122111111111111111111111", "positions_angstrom": [[1.927, 1.31, 7.856], [9.495, 8.435, 13.581], [3.949, 4.829, 6.085], [0.362, 1.265, 5.736], [1.901, 1.433, 6.224], [4.692, 8.739, 5.601], [8.606, 5.583, 12.143], [2.369, 4.428, 6.215], [1.904, 2.104, 13.469], [0.579, 6.617, 7.659], [2.111, 4.158, 11.544], [7.483, 5.9, 11.04], [9.398, 4.539, 7.436], [5.057, 4.369, 8.286], [8.849, 8.543, 6.281], [2.846, 0.21, 5.709], [10.299, 10.419, 12.038], [0.757, 1.27, 8.973], [10.086, 7.746, 5.56], [2.122, 8.178, 6.08], [8.42, 0.288, 13.847], [0.512, 4.517, 16.592], [7.41, 8.107, 5.648], [7.438, 3.297, 8.662], [4.996, 2.688, 9.985], [5.612, 6.641, 6.895], [5.071, 8.178, 10.019], [1.856, 9.057, 11.782], [5.364, 5.053, 6.855], [0.778, 2.423, 10.062], [6.099, 3.216, 14.114], [6.166, 9.104, 7.719], [8.04, 3.655, 7.184], [1.894, 1.613, 16.092], [0.193, 4.928, 9.795], [8.698, 8.032, 9.463], [9.86, 1.13, 8.168], [9.813, 10.012, 13.526], [3.608, 9.865, 14.084], [3.654, 6.893, 15.267], [2.357, 2.89, 5.662], [7.578, 8.948, 10.243], [8.932, 4.276, 13.012], [6.804, 4.389, 6.374], [1.277, 0.088, 16.118], [1.598, 4.3, 7.671], [3.689, 1.255, 11.674], [5.981, 8.136, 6.412], [8.936, 9.192, 16.015], [1.528, 5.65, 5.46], [5.085, 1.284, 10.743], [9.491, 1.085, 6.581], [6.048, 3.747, 9.397], [8.904, 10.156, 6.129], [3.611, 9.394, 7.907], [0.962, 7.053, 6.142], [4.757, 3.457, 13.261], [10.091, 8.303, 10.276], [8.21, 6.499, 9.71], [1.034, 10.386, 9.736], [6.538, 4.676, 10.617], [9.216, 7.878, 15.088], [6.266, 8.452, 11.136], [8.875, 8.168, 7.855], [4.966, 9.235, 8.798], [0.256, 5.11, 8.174], [6.548, 6.995, 11.748], [0.667, 3.803, 10.897], [3.306, 9.262, 6.308], [0.552, 9.424, 10.91], [5.104, 0.14, 9.622], [8.444, 2.309, 6.361], [2.53, 6.486, 23.478], [7.499, 8.166, 18.779], [2.526, 1.237, 23.48], [9.657, 1.964, 15.497], [6.028, 8.926, 23.536], [4.514, 2.605, 17.6], [4.275, 1.277, 21.526], [5.962, 9.4, 12.395], [9.529, 5.115, 22.006], [4.279, 2.53, 23.11], [0.78, 7.779, 23.108], [6.135, 3.821, 17.929], [7.777, 7.779, 23.108], [0.081, 7.055, 15.537], [0.896, 6.59, 19.422], [7.769, 0.064, 17.742], [7.778, 1.279, 21.525], [0.779, 2.529, 23.109], [7.954, 1.428, 19.359], [2.529, 8.927, 23.54], [4.74, 5.34, 17.599], [0.78, 4.0, 21.72], [0.774, 1.278, 21.524], [2.529, 3.678, 23.538], [9.527, 6.483, 23.478], [7.776, 6.529, 21.523], [2.867, 4.27, 15.765], [9.391, 9.124, 18.148], [6.027, 6.486, 23.478], [9.529, 3.675, 23.531], [2.42, 0.186, 19.887], [2.531, 10.365, 22.011], [9.243, 5.474, 16.39], [6.028, 1.237, 23.48], [6.028, 5.116, 22.007], [10.035, 3.501, 12.068], [6.165, 2.64, 19.549], [7.919, 6.301, 19.342], [4.038, 6.299, 19.351], [7.778, 9.252, 21.72], [6.028, 10.366, 22.01], [9.529, 8.923, 23.531], [6.029, 3.677, 23.535], [4.321, 1.463, 19.371], [4.276, 6.527, 21.521], [2.362, 9.364, 16.432], [2.632, 7.731, 20.068], [0.229, 0.044, 17.325], [6.035, 5.435, 19.778], [4.278, 4.0, 21.721], [4.278, 7.778, 23.108], [7.769, 5.06, 17.725], [6.385, 1.609, 14.577], [7.779, 2.53, 23.109], [5.956, 9.389, 18.07], [2.396, 0.143, 12.905], [4.278, 9.25, 21.721], [2.246, 6.726, 17.821], [8.046, 1.035, 15.921], [2.645, 9.084, 18.623], [9.53, 10.365, 22.008], [0.782, 9.252, 21.722], [2.529, 5.115, 22.008], [7.778, 4.002, 21.719], [6.026, 0.108, 19.828], [5.653, 9.186, 16.123], [4.177, 0.002, 18.07], [9.644, 5.479, 19.962], [2.342, 2.5, 18.883], [9.529, 1.233, 23.481], [0.778, 6.526, 21.524], [0.682, 10.326, 14.498], [0.644, 8.575, 18.952], [5.921, 4.164, 15.466], [9.577, 6.906, 17.95], [7.501, 3.572, 13.353], [4.547, 8.044, 18.492], [2.436, 5.187, 19.897], [9.245, 10.31, 19.841], [7.467, 2.436, 17.231], [6.404, 1.446, 11.646], [8.113, 6.734, 15.286], [9.694, 4.515, 14.424], [0.657, 3.062, 14.993], [1.784, 6.126, 16.067], [4.474, 5.297, 15.775], [4.03, 8.75, 15.448], [2.778, 2.931, 17.115], [3.182, 3.024, 12.473], [9.697, 2.344, 19.308], [6.727, 0.405, 13.054], [0.86, 1.705, 19.643]]}, "structure_after_r2SCAN": {"cell_angstrom": [10.5, 10.5, 29.0], "elements": "O O O O Si O O Si O O O Si O O Si O O Si O O O O O O O O O O Si O Si O Si O O Si O Si O O O O Si O Si O O Si O O Si Si Si O O Si O O O O O Si Si O Si Si O Si Si Si O O O O O O O O O O Hf Hf Hf Hf Hf O Hf O O Hf Hf O O O O O O O O Hf O O O Hf Hf O Hf O O Hf Hf O Hf O O Hf O O O O O O Hf O O Hf Hf Hf O O Hf Hf Hf O Hf O O O O O O O O O O O O O O O O O O O O Sc Sc Ga Ga Ga Ga O Ga Ga", "tags": "01000010101100001000110010110110011101110110101010101000111111100011011021212121222121112212122222112212122111122221211112211211211122221111122111111111111111111111", "positions_angstrom": [[1.927, 1.31, 7.856], [9.554, 8.11, 13.413], [3.949, 4.829, 6.085], [0.362, 1.265, 5.736], [1.901, 1.433, 6.224], [4.692, 8.739, 5.601], [8.566, 5.438, 12.19], [2.369, 4.428, 6.215], [1.85, 1.858, 13.385], [0.579, 6.617, 7.659], [2.045, 4.09, 11.662], [7.495, 5.82, 11.054], [9.398, 4.539, 7.436], [5.057, 4.369, 8.286], [8.849, 8.543, 6.281], [2.846, 0.21, 5.709], [10.373, 10.214, 12.022], [0.757, 1.27, 8.973], [10.086, 7.746, 5.56], [2.122, 8.178, 6.08], [8.441, -0.052, 13.758], [0.523, 4.129, 16.472], [7.41, 8.107, 5.648], [7.438, 3.297, 8.662], [5.002, 2.647, 9.982], [5.612, 6.641, 6.895], [5.063, 8.124, 9.968], [1.948, 8.908, 11.605], [5.364, 5.053, 6.855], [0.893, 2.418, 10.032], [6.104, 2.928, 14.018], [6.166, 9.104, 7.719], [8.04, 3.655, 7.184], [1.944, 1.184, 15.969], [0.22, 4.914, 9.791], [8.704, 7.96, 9.451], [9.86, 1.13, 8.168], [9.853, 9.694, 13.465], [3.609, 9.562, 13.984], [3.696, 6.48, 15.122], [2.357, 2.89, 5.662], [7.587, 8.867, 10.238], [8.884, 4.036, 12.915], [6.804, 4.389, 6.374], [1.333, -0.334, 16.034], [1.598, 4.3, 7.671], [3.708, 1.134, 11.645], [5.981, 8.136, 6.412], [9.08, 8.78, 15.86], [1.528, 5.65, 5.46], [5.104, 1.238, 10.734], [9.491, 1.085, 6.581], [6.038, 3.719, 9.393], [8.904, 10.156, 6.129], [3.611, 9.394, 7.907], [0.962, 7.053, 6.142], [4.726, 3.226, 13.235], [10.123, 8.198, 10.211], [8.229, 6.423, 9.723], [0.998, 10.36, 9.697], [6.519, 4.625, 10.627], [9.299, 7.477, 14.899], [6.254, 8.355, 11.085], [8.875, 8.168, 7.855], [4.966, 9.235, 8.798], [0.256, 5.11, 8.174], [6.557, 6.926, 11.736], [0.663, 3.765, 10.878], [3.306, 9.262, 6.308], [0.602, 9.309, 10.819], [5.133, 0.122, 9.595], [8.444, 2.309, 6.361], [2.554, 5.894, 23.297], [7.537, 7.653, 18.592], [2.55, 0.645, 23.3], [9.676, 1.527, 15.509], [6.052, 8.334, 23.356], [4.541, 2.13, 17.478], [4.299, 0.684, 21.346], [5.89, 9.309, 12.312], [9.552, 4.523, 21.826], [4.302, 1.937, 22.93], [0.803, 7.186, 22.928], [6.132, 3.36, 17.862], [7.801, 7.187, 22.928], [0.138, 6.629, 15.328], [0.92, 6.036, 19.251], [7.8, -0.436, 17.584], [7.801, 0.687, 21.345], [0.802, 1.936, 22.929], [7.944, 0.908, 19.218], [2.553, 8.335, 23.36], [4.728, 4.853, 17.476], [0.804, 3.408, 21.54], [0.798, 0.686, 21.344], [2.552, 3.086, 23.358], [9.551, 5.891, 23.298], [7.799, 5.936, 21.343], [2.895, 3.838, 15.658], [9.44, 8.621, 17.997], [6.05, 5.893, 23.298], [9.552, 3.082, 23.351], [2.446, -0.382, 19.716], [2.554, 9.773, 21.831], [9.234, 5.063, 16.236], [6.052, 0.644, 23.3], [6.052, 4.523, 21.827], [9.932, 3.345, 11.877], [6.157, 2.104, 19.445], [7.949, 5.795, 19.18], [4.057, 5.791, 19.21], [7.802, 8.66, 21.54], [6.052, 9.773, 21.83], [9.553, 8.331, 23.351], [6.053, 3.085, 23.355], [4.328, 0.924, 19.208], [4.3, 5.934, 21.341], [2.384, 8.895, 16.263], [2.653, 7.19, 19.914], [0.363, -0.398, 17.312], [6.076, 4.874, 19.608], [4.302, 3.408, 21.54], [4.302, 7.185, 22.928], [7.767, 4.595, 17.545], [6.402, 1.331, 14.473], [7.802, 1.937, 22.928], [5.984, 8.866, 17.896], [2.433, -0.081, 12.833], [4.302, 8.658, 21.541], [2.273, 6.279, 17.649], [8.033, 0.63, 15.833], [2.664, 8.529, 18.438], [9.554, 9.773, 21.828], [0.806, 8.659, 21.541], [2.552, 4.522, 21.828], [7.802, 3.409, 21.539], [6.053, -0.449, 19.651], [5.695, 8.747, 15.933], [4.202, -0.518, 17.892], [9.66, 4.936, 19.772], [2.352, 1.931, 18.733], [9.552, 0.641, 23.301], [0.801, 5.934, 21.343], [0.721, 9.976, 14.426], [0.665, 8.03, 18.811], [5.986, 3.813, 15.397], [9.602, 6.418, 17.79], [7.465, 3.314, 13.212], [4.587, 7.525, 18.338], [2.462, 4.643, 19.695], [9.273, 9.761, 19.681], [7.457, 1.966, 17.17], [6.453, 1.341, 11.592], [8.166, 6.363, 15.116], [9.672, 4.088, 14.326], [0.641, 2.66, 14.964], [1.825, 5.706, 15.888], [4.5, 4.888, 15.656], [4.059, 8.351, 15.266], [2.821, 2.49, 17.007], [3.118, 2.857, 12.468], [9.71, 1.772, 19.16], [6.781, 0.228, 12.946], [0.861, 1.066, 19.426]]}, "run_times": ["melt and quench of 2 cells with the learned potential PET-MAD, 64 runs (164 atoms): 2,055 to 5,384 s each on 4 vCPUs (AMD EPYC, Intel Xeon).", "r²SCAN relaxation, 128 runs (164 atoms): 103 to 858 s each on 16 vCPUs (AMD EPYC, Intel Xeon).", "HSE06 single point, 4 runs (164 atoms): 388 to 704 s each on 16 vCPUs (AMD EPYC, Intel Xeon)."]}